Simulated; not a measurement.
{"formula": "V2O3", "space_group": "Pbca", "property": "altermagnetism and spin splitting", "method": {"name": "r²SCAN+U (U = 1 eV on V)", "program": "dft", "known_error": "Its classing of a given order agreed with a second analysis for all 137 antiferromagnets in our tests, so it is as sure as the calculated order and structure."}, "notes": ["The remaining notes are on the crystal's structure and ground state.", "In our tests on oxides, the gap in r²SCAN with a U missed measured ones by 0.5 eV on average, and was about as often too wide as too narrow.", "r²SCAN+U can choose the wrong magnetic order, or give one to a crystal that really has none."], "caution": "The crystal's structure or ground state is in some doubt; see the notes after the results.", "structure": {"cell": {"a": 5.038, "b": 5.368, "c": 14.787}, "sites": [["V", "8c", -0.0026, 0.1758, 0.073], ["V", "8c", -0.0015, 0.2436, 0.3218], ["O", "8c", 0.1407, 0.1137, 0.2018], ["O", "8c", 0.1555, 0.6725, 0.5489], ["O", "8c", 0.2009, 0.5307, 0.8748]], "relaxed_in": "r²SCAN+U (U = 1 eV on V)", "starting_structure": "a calculated one from the Materials Project"}, "values": {"is_altermagnet": false, "largest_spin_moment_within_a_sphere_μB": 1.56, "best_other_order_less_best_altermagnet_meV_per_magnetic_atom": -11}, "measured": ["Measured on V2O3 (phase not stated): ordered moment 1.2 μB (for V, antiferromagnetic phase).", "Measured on V2O3 (C2/c): ordered moment 1.2 μB (for V, neutron diffraction).", "Measured on V2O3 (monoclinic): ordered moment 1.2 μB (for V, low-temperature phase)."], "ground_state": {"method": "r²SCAN+U", "program": "dft", "energy_above_hull_meV_per_atom": 25, "magnetic_order": "antiferromagnetic"}, "notes_on_the_results": {"notes": ["In the calculated order, spins are parallel out to 2.79 Å, and opposed in all of the V1–V1 pairs at 2.87 Å and in none of the V1–V2 pairs at 2.98 Å. An element's sites are numbered as they come in the structure. The real crystal's pattern can be another.", "It isn't an altermagnet, since an inversion takes one spin's atoms to the other's, which makes the two spins' bands the same at every k-point. Of the orders that were searched, the best altermagnet lies 11 meV per V higher. That compares the best order of each sort on the structure and k-points of the search's rougher runs, and so leaves out what each gains by relaxing.", "The remaining notes are on the crystal's structure and ground state.", "The crystal lies 25 meV per atom above another structure of this formula, a measured one (COD 1532125) in space group C2/c."]}}